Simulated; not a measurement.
{"material": "amorphous Al₀.₇Sc₀.₃O₁.₅ on 4H-SiC", "family": "amorphous insulators on GaN and silicon carbide", "design": {"channel": "4H-SiC", "host": "Al", "guest": "Sc", "share": 0.3, "nitrogen": 0}, "what": "one cell of amorphous Al₀.₇Sc₀.₃O₁.₅", "formula": "Al32Sc14O69", "method": "Quenched from the melt with the learned potential PET-MAD, which also gave the vibrations, and relaxed with its cell in r²SCAN (our DFT code). The gap with vibrations is from one snapshot, so its difference from the gap at rest is noisy. A gap is at Γ. It passes over one filled level for every 20 anions, and up to as many empty ones that are spread over fewer than ten atoms. Our DFT code is version 0.2.0, and VASP is version 6.6.1, in our patched build r10. PET-MAD gives forces in two ways, as the gradient of its energy and by a quicker direct prediction, which needn't agree with it. This cell was quenched with the gradient, and the glasses in the method's own check against measurements with the direct forces. The optical permittivity is from r²SCAN in VASP.", "check_against_measurements": {"summary": "Barriers for holes were compared with 18 photoemission values from three groups, mostly of simple oxides on GaN. A change of insulator within one group's values was 0.63 eV off, against 1.03 eV for predicting no change, but among the metal oxides alone it was hardly better than predicting no change. Barriers for electrons failed the same check (1.6 eV off, no better than no change), and oxynitrides, the interface's own dipole and the other properties are unchecked.", "properties": {"barrier for holes": {"bar": "missed, with an error in a change of 0.63 eV, where 0.5 was allowed and predicting no change gives 1.03", "least_change_taken_as_resolved": "0.65 eV"}}, "failed": {"barrier for electrons": "an error in a change of 1.63 eV, against a bar of 0.50 and 1.60 for predicting no change"}}, "known_limit": "Against 12 measured cases on GaN and SiC, ten of this method's conduction edges were within about 0.8 eV, as often high as low. MgO's was about 3 eV too low, and that of an oxide of Al and Ti 1.5 eV too high. So a change in the barrier for electrons between insulators was no better than predicting none.", "caveats": ["By our own rule, a cell is partly crystallised if its cations' strongest Bragg peak is over half a perfect crystal's. Glassy ones have 0.15 to 0.4 of it, and some lie between.", "The hybrid's gaps of these glasses can miss those of real films by about 2 eV either way. Silica's is 9.9 eV against a measured 8.9 (Afanas'ev and Stesmans, 2000), and MgO's barriers on GaN are 2.3 eV for holes and 0.1 for electrons, against a measured 1.2 and 2.8 (Supardan and colleagues, 2019)."], "quench_ps": 13.8, "partly_crystallised": false, "density_g_cm3": 3.317, "optical_permittivity_zz": 3.248, "gap_ev": {"r2scan": 4.234, "hse06": 5.316, "dielectric_dependent_pbe0": 6.621, "dielectric_dependent_pbe0_with_vibrations": 6.268}, "cations": {"Al": {"anions_around": 4.562, "median_bond_angstrom": 1.805}, "Sc": {"anions_around": 5.929, "median_bond_angstrom": 2.128}}, "largest_force_left_ev_angstrom": 0.205, "structure_from_learned_potential": {"lattice_angstrom": [[10.963, 0.0, 0.0], [0.0, 10.963, 0.0], [0.0, 0.0, 10.963]], "sites_fractional": [["Sc", 0.8697, 0.1472, 0.0699], ["Al", 0.6279, 0.1201, 0.4902], ["Al", 0.7847, 0.3437, 0.569], ["Al", 0.945, 0.7672, 0.4937], ["Al", 0.6015, 0.8892, 0.6419], ["O", 0.3502, 0.3296, 0.4325], ["O", 0.841, 0.9848, 0.7533], ["O", 0.1988, 0.8519, 0.9898], ["Al", 0.7972, 0.6825, 0.2573], ["Sc", 0.623, 0.7417, 0.8627], ["O", 0.3491, 0.6941, 0.8492], ["O", 0.8842, 0.9213, 0.4771], ["Al", 0.3303, 0.8904, 0.0731], ["O", 0.0161, 0.8609, 0.8103], ["O", 0.3726, 0.234, 0.849], ["O", 0.412, 0.495, 0.2157], ["O", 0.4005, 0.0153, 0.9975], ["O", 0.5136, 0.3271, 0.0354], ["O", 0.179, 0.4353, 0.6267], ["Al", 0.179, 0.8098, 0.3272], ["O", 0.831, 0.6781, 0.4141], ["Al", 0.8689, 0.8095, 0.7532], ["Al", 0.4084, 0.6314, 0.9808], ["Al", 0.5262, 0.2757, 0.8816], ["O", 0.4446, 0.7071, 0.3003], ["O", 0.9605, 0.7782, 0.0742], ["Sc", 0.6813, 0.648, 0.5585], ["O", 0.6878, 0.2709, 0.4628], ["O", 0.6449, 0.8244, 0.037], ["Al", 0.3814, 0.3904, 0.0966], ["O", 0.5525, 0.8047, 0.5182], ["Al", 0.5427, 0.5478, 0.3091], ["Al", 0.9931, 0.3296, 0.4038], ["O", 0.2777, 0.2012, 0.6404], ["O", 0.3109, 0.5073, 0.0043], ["O", 0.4225, 0.1755, 0.2417], ["O", 0.2978, 0.5803, 0.4248], ["Sc", 0.9253, 0.0728, 0.595], ["O", 0.1416, 0.372, 0.3632], ["Sc", 0.5292, 0.1034, 0.1183], ["O", 0.3268, 0.7201, 0.6104], ["Al", 0.806, 0.8438, 0.0491], ["O", 0.5568, 0.6156, 0.7144], ["Al", 0.4092, 0.2334, 0.545], ["Al", 0.1805, 0.0742, 0.6568], ["O", 0.1846, 0.6877, 0.2273], ["O", 0.0033, 0.2751, 0.0836], ["O", 0.9299, 0.6965, 0.6426], ["O", 0.8302, 0.1899, 0.8851], ["Al", 0.2381, 0.4427, 0.4756], ["Al", 0.0658, 0.0552, 0.3684], ["O", 0.047, 0.1041, 0.7365], ["O", 0.3104, 0.857, 0.4264], ["O", 0.2514, 0.9256, 0.2052], ["O", 0.4155, 0.7549, 0.0785], ["O", 0.5234, 0.8854, 0.7832], ["Al", 0.5473, 0.7889, 0.1733], ["Sc", 0.7264, 0.2673, 0.2871], ["O", 0.8106, 0.7398, 0.8953], ["O", 0.9038, 0.458, 0.8073], ["O", 0.2564, 0.302, 0.1383], ["O", 0.1061, 0.7597, 0.4824], ["O", 0.8693, 0.9789, 0.9946], ["O", 0.0513, 0.5026, 0.0547], ["O", 0.8026, 0.3871, 0.0283], ["Sc", 0.1511, 0.2289, 0.0027], ["O", 0.8099, 0.2124, 0.6584], ["O", 0.6494, 0.0417, 0.6293], ["Al", 0.4227, 0.7148, 0.4661], ["Al", 0.2225, 0.8489, 0.5624], ["Al", 0.9721, 0.0161, 0.8596], ["O", 0.1672, 0.3566, 0.865], ["O", 0.0521, 0.9027, 0.3034], ["O", 0.0757, 0.0667, 0.9825], ["O", 0.1219, 0.9975, 0.5281], ["O", 0.9312, 0.4072, 0.5326], ["O", 0.9823, 0.1741, 0.4499], ["Al", 0.7323, 0.1124, 0.7679], ["Al", 0.2739, 0.2614, 0.2981], ["Al", 0.3125, 0.613, 0.2685], ["Sc", 0.0655, 0.9222, 0.1127], ["O", 0.6397, 0.653, 0.2194], ["O", 0.7931, 0.8434, 0.2239], ["O", 0.8921, 0.3559, 0.2794], ["Sc", 0.665, 0.4902, 0.0867], ["O", 0.9318, 0.0675, 0.2367], ["O", 0.1016, 0.6156, 0.8469], ["O", 0.5036, 0.9425, 0.2125], ["O", 0.2076, 0.1217, 0.3343], ["O", 0.5384, 0.5775, 0.4657], ["O", 0.6352, 0.4228, 0.2545], ["O", 0.5916, 0.1277, 0.859], ["Al", 0.8047, 0.3497, 0.8701], ["Al", 0.395, 0.6229, 0.7159], ["Al", 0.5663, 0.4418, 0.6954], ["Sc", 0.9477, 0.6328, 0.9763], ["O", 0.5624, 0.5925, 0.969], ["O", 0.2579, 0.9386, 0.7086], ["O", 0.644, 0.3757, 0.8301], ["O", 0.6998, 0.1648, 0.1369], ["O", 0.7073, 0.473, 0.6155], ["O", 0.8455, 0.5738, 0.1448], ["O", 0.3924, 0.4615, 0.7358], ["Al", 0.2787, 0.3392, 0.7449], ["Al", 0.9336, 0.4177, 0.1305], ["O", 0.7085, 0.0646, 0.3653], ["O", 0.7195, 0.7886, 0.6869], ["Al", 0.829, 0.9687, 0.3234], ["Sc", 0.4294, 0.0374, 0.8252], ["Al", 0.1618, 0.4974, 0.941], ["Sc", 0.1836, 0.7903, 0.83], ["Sc", 0.3734, 0.0142, 0.3283], ["Sc", 0.0069, 0.5163, 0.6772], ["O", 0.4664, 0.1002, 0.4778], ["O", 0.5195, 0.2942, 0.6397]]}, "structure_after_r2scan": {"lattice_angstrom": [[11.0, -0.063, -0.164], [-0.063, 10.686, -0.047], [-0.164, -0.047, 11.062]], "sites_fractional": [["Sc", 0.889, 0.1383, 0.0876], ["Al", 0.6046, 0.1288, 0.4967], ["Al", 0.7748, 0.3422, 0.5718], ["Al", 0.9474, 0.7653, 0.4995], ["Al", 0.6138, 0.8887, 0.6405], ["O", 0.3119, 0.3659, 0.4342], ["O", 0.8343, 0.9803, 0.746], ["O", 0.2132, 0.858, 0.9774], ["Al", 0.7976, 0.6749, 0.2629], ["Sc", 0.6223, 0.725, 0.8509], ["O", 0.3446, 0.6899, 0.8328], ["O", 0.8897, 0.9204, 0.4756], ["Al", 0.34, 0.8939, 0.0793], ["O", 0.0101, 0.8633, 0.823], ["O", 0.4009, 0.2103, 0.849], ["O", 0.4114, 0.4964, 0.2161], ["O", 0.4274, 0.9834, 0.9736], ["O", 0.5262, 0.3382, 0.0401], ["O", 0.1594, 0.5093, 0.6005], ["Al", 0.1869, 0.7809, 0.34], ["O", 0.8317, 0.671, 0.4196], ["Al", 0.8682, 0.8072, 0.76], ["Al", 0.4048, 0.6216, 0.9645], ["Al", 0.5439, 0.26, 0.9052], ["O", 0.4484, 0.7107, 0.2933], ["O", 0.9651, 0.7713, 0.0712], ["Sc", 0.6773, 0.6414, 0.5533], ["O", 0.6828, 0.2707, 0.4608], ["O", 0.6464, 0.8332, 0.0457], ["Al", 0.4452, 0.3371, 0.1771], ["O", 0.5698, 0.8162, 0.5075], ["Al", 0.5334, 0.5528, 0.3066], ["Al", 0.9618, 0.3287, 0.4053], ["O", 0.2653, 0.2197, 0.6496], ["O", 0.2829, 0.5542, 0.0375], ["O", 0.4918, 0.1941, 0.2442], ["O", 0.2321, 0.6143, 0.3431], ["Sc", 0.9262, 0.0751, 0.5982], ["O", 0.0981, 0.3978, 0.3575], ["Sc", 0.5939, 0.0184, 0.0587], ["O", 0.3378, 0.715, 0.583], ["Al", 0.8142, 0.8357, 0.0523], ["O", 0.5469, 0.6086, 0.7071], ["Al", 0.3817, 0.2583, 0.5375], ["Al", 0.1791, 0.079, 0.6626], ["O", 0.2343, 0.7779, 0.1864], ["O", 0.0284, 0.2666, 0.1226], ["O", 0.9363, 0.7014, 0.6484], ["O", 0.8511, 0.1825, 0.8833], ["Al", 0.2025, 0.4957, 0.4516], ["Al", 0.0665, 0.0518, 0.3728], ["O", 0.0469, 0.1001, 0.7412], ["O", 0.3163, 0.8683, 0.4179], ["O", 0.2604, 0.0307, 0.1402], ["O", 0.4221, 0.7406, 0.0721], ["O", 0.5334, 0.8697, 0.7735], ["Al", 0.5457, 0.7798, 0.1737], ["Sc", 0.6858, 0.2398, 0.2809], ["O", 0.8045, 0.733, 0.8988], ["O", 0.8996, 0.4657, 0.8217], ["O", 0.2833, 0.2997, 0.1701], ["O", 0.1079, 0.761, 0.4879], ["O", 0.8451, 0.9778, 0.9888], ["O", 0.043, 0.4934, 0.0641], ["O", 0.8056, 0.3709, 0.0344], ["Sc", 0.1767, 0.1952, 0.05], ["O", 0.8065, 0.211, 0.6609], ["O", 0.6263, 0.0525, 0.6397], ["Al", 0.4354, 0.7417, 0.452], ["Al", 0.2322, 0.8593, 0.5555], ["Al", 0.9589, 0.0251, 0.8667], ["O", 0.1925, 0.3381, 0.8977], ["O", 0.0873, 0.9027, 0.3006], ["O", 0.0559, 0.0616, 0.9978], ["O", 0.1278, 0.0014, 0.5305], ["O", 0.9168, 0.4091, 0.536], ["O", 0.9815, 0.1747, 0.4574], ["Al", 0.7345, 0.1117, 0.7714], ["Al", 0.2167, 0.2974, 0.3114], ["Al", 0.3165, 0.6323, 0.1955], ["Sc", 0.0943, 0.9033, 0.114], ["O", 0.6409, 0.6468, 0.2183], ["O", 0.7976, 0.8375, 0.2279], ["O", 0.8629, 0.3381, 0.2779], ["Sc", 0.6625, 0.4816, 0.0868], ["O", 0.9298, 0.058, 0.256], ["O", 0.0967, 0.6031, 0.8576], ["O", 0.4842, 0.9342, 0.1943], ["O", 0.2018, 0.141, 0.3448], ["O", 0.5284, 0.5822, 0.4613], ["O", 0.612, 0.4132, 0.2502], ["O", 0.6115, 0.1093, 0.8802], ["Al", 0.8131, 0.3431, 0.876], ["Al", 0.3837, 0.6137, 0.7006], ["Al", 0.565, 0.4358, 0.7028], ["Sc", 0.9432, 0.6152, 0.9708], ["O", 0.5617, 0.5842, 0.9594], ["O", 0.2676, 0.9415, 0.7051], ["O", 0.6495, 0.3562, 0.829], ["O", 0.7139, 0.1327, 0.1356], ["O", 0.7046, 0.4731, 0.6266], ["O", 0.8437, 0.5653, 0.1531], ["O", 0.3851, 0.4541, 0.7522], ["Al", 0.3001, 0.3178, 0.7831], ["Al", 0.9314, 0.4066, 0.1449], ["O", 0.6902, 0.0527, 0.3798], ["O", 0.7231, 0.7765, 0.6843], ["Al", 0.8171, 0.9685, 0.3313], ["Sc", 0.4353, 0.019, 0.8089], ["Al", 0.1592, 0.4859, 0.961], ["Sc", 0.1752, 0.7826, 0.831], ["Sc", 0.3757, 0.0562, 0.2968], ["Sc", 0.0012, 0.5228, 0.6793], ["O", 0.4425, 0.1216, 0.4705], ["O", 0.5088, 0.3066, 0.62]]}, "run_times": ["r²SCAN and HSE06 on the channel's crystal in our DFT code (8 atoms): 8 s on 16 vCPUs (Intel Xeon).", "melt and quench of the insulator on the channel with PET-MAD, 10 runs (290 atoms): 690 to 1,707 s each on 16 vCPUs (AMD EPYC, Intel Xeon).", "r²SCAN relaxation of the stack in our DFT code, 10 runs (386 atoms): 160 to 316 s each on 16 vCPUs (AMD EPYC, Intel Xeon).", "melt, quench and vibrations of the glass with PET-MAD, on its energy's gradient, 6 runs (115 atoms): 3,943 to 4,009 s each on 4 vCPUs (AMD EPYC).", "r²SCAN relaxation of the glass in our DFT code, 6 runs (115 atoms): 74 to 357 s each on 16 vCPUs (AMD EPYC, Intel Xeon).", "levels of the glass in our DFT code, once with HSE06 and twice with dielectric-dependent PBE0, 6 runs (115 atoms): 177 to 557 s each on 16 vCPUs (AMD EPYC, Intel Xeon)."]}